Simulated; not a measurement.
{"material": "amorphous SiO₂/largely crystalline HfO₂ with an oxide layer of 50% Ga and 50% Sc, at 3.6×10¹⁴ cations/cm²", "family": "thinner and thicker dipole layers between amorphous silica and largely crystalline hafnia", "design": {"dopant": "Sc", "codopant": "Ga", "share": 50, "cations": 4}, "added_cations_1e14_per_cm2": {"Ga": 1.81, "Sc": 1.81}, "method": "Learned potentials made this structure. NEP89 quenched the two films, and PET-MAD relaxed them, and then, with every mass set to 25 u, melted the middle of the stack at 5000 K, held it at 3200 K for 4.5 ps, cooled it to 1400 K in 9 ps and then to 100 K, and relaxed it. r²SCAN at 500 eV (PAW, Γ point, dipole correction) then relaxed it for up to 12 steps, towards 0.12 eV/Å. Atoms tagged 0 stayed where the potentials put them, and those tagged 2 moved as one body. The undoped stacks' and crystalline oxides' values were calculated beforehand in the DFT code, with the same PAW files. A threshold shift is the vacuum step of a blank, which is the same stack with a layer of HfO₂, less this stack's. The blank's layer has as many cations as this one. What HSE06 adds to the blank is taken from a blank with eight. No cell was tested for whether bonds still join the silica to the hafnia.", "check_against_measurements": "At this dose the method failed its check. With La, Al and Y, mean shifts from the blank were 0.165 V off, where predicting no shift gives 0.166, though the three came out in the measured order. From the stack with no layer, which wasn't the check's zero, they were 0.05 V off. The measured values were interpolated or scaled from other doses, and the other elements and quantities are unchecked at this one. No measured shift was compared for Ga. Measured with Sc alone, in other stacks: −0.05 V for a whole film of its oxide, with fixed charge taken out (Adachi et al., ECS Transactions 11(4), 157, 2007).", "limits": "There is no silicon channel, gate metal or fixed charge, and the layer was put at the interface by hand. The potentials have no explicit long-range electrostatics. PET-MAD's energies favour large dipoles more than r²SCAN's do, so it probably exaggerates differences between layers. The slab's free faces can set its gap. The melt's height is fixed by an assumed volume for each oxide, which the added thickness mostly repeats.", "note": "This is one small glass. Its step scatters from glass to glass by 0.6 to 1.2 V, depending on the layer, so only the mean of many is a prediction. A state's shares are as the DFT code divides it among the atoms, and another division would give other shares.", "zero_of_the_shifts": "The blank only adds HfO₂ to HfO₂, which should shift nothing, yet its vacuum step lies 0.21 ± 0.05 V from that of the stack with no layer, for an unknown cause. So the zero of these shifts is unsure by about that much, and those from the blank were mostly more negative than the measured ones. This layer's mean shift is negative from the blank and positive from the stack with no layer, so the calculation doesn't show which way it moves a threshold.", "threshold_shift_of_all_cells_V": {"mean": -0.055, "standard_error": 0.077, "cells": 127, "mean_from_the_stack_with_no_layer": 0.153}, "r2SCAN": {"vacuum_step_hafnia_less_silica_eV": -0.681, "slab_gap_eV": 3.111, "highest_filled_state_shares": {"O": 0.96, "Si": 0.0, "Hf": 0.04, "Sc": 0.0, "Ga": 0.0}, "lowest_empty_state_shares": {"O": 0.2, "Si": 0.01, "Hf": 0.0, "Sc": 0.79, "Ga": 0.0}, "threshold_shift_V": -0.73, "largest_force_left_eV_per_angstrom": 0.33, "dopants": {"Ga": {"effective_coordination_number": 3.93, "oxygen_bond_angstrom": 1.844, "share_of_its_oxygens_on_Si": 0.5, "share_of_its_oxygens_on_Hf": 0.5}, "Sc": {"effective_coordination_number": 4.79, "oxygen_bond_angstrom": 2.1, "share_of_its_oxygens_on_Si": 0.44, "share_of_its_oxygens_on_Hf": 0.56}}, "Si_O_Si_bridges": 41, "oxygens_on_one_Si": 14, "O_O_bonds": 0}, "structure_from_the_learned_potentials": {"cell_angstrom": [10.5, 10.5, 28.0], "elements": "O Si O Si O O Si Si O Si O Si O O O O Si O O O O Si Si O O O Si O O O O O Si O O O O Si O O O O Si O O Si Si Si O O O Si O O Si O O O O O O Si Si O O O O O Si Si Si Si O Hf O O Hf O O O Hf Hf O O O Hf O Hf O Hf O O Hf O O O O Hf O O O O O Hf Hf O O Hf Hf O O Hf Hf O Hf O O Hf O O O O O O O O Hf O Hf O Hf O O O O O O Hf O O O Hf Hf Hf O Sc O Ga O Ga O Sc O O", "tags": "0011100001111100010101111001100101010111011010111111001101100000000000111122222221121211112122221211111121212222222221211112222111221212111121111111111111", "positions_angstrom": [[10.264, 2.8, 5.61], [2.263, 7.018, 7.154], [3.776, 5.287, 13.082], [8.201, 1.719, 13.951], [4.001, 7.832, 10.807], [3.798, 2.827, 8.399], [10.419, 5.594, 7.65], [8.931, 3.667, 6.119], [3.517, 6.931, 6.151], [4.961, 8.669, 11.787], [5.576, 1.88, 10.026], [4.085, 2.542, 9.966], [6.85, 5.389, 12.7], [3.016, 1.526, 10.689], [2.628, 7.058, 8.735], [5.298, 7.05, 7.975], [6.586, 6.3, 8.567], [9.01, 0.389, 14.462], [7.691, 7.498, 8.632], [8.601, 6.633, 10.907], [1.378, 5.684, 6.971], [9.203, 9.553, 15.316], [2.969, 9.352, 14.266], [9.224, 2.509, 10.126], [9.242, 8.064, 14.629], [4.754, 1.205, 6.458], [3.985, 2.627, 6.795], [7.762, 0.355, 10.112], [8.957, 3.054, 14.409], [5.816, 10.239, 8.428], [1.142, 0.468, 6.24], [1.715, 8.356, 14.184], [9.658, 3.0, 8.68], [4.149, 8.985, 13.171], [2.437, 2.69, 6.246], [3.424, 7.837, 18.079], [10.167, 6.987, 8.426], [7.05, 6.372, 11.435], [4.017, 3.967, 10.741], [2.493, 0.445, 13.957], [7.506, 3.908, 5.332], [1.51, 8.535, 10.762], [6.14, 0.365, 9.894], [3.308, 9.922, 7.55], [0.003, 0.418, 11.013], [5.055, 7.336, 6.388], [0.455, 9.559, 10.083], [9.025, 7.43, 9.529], [6.336, 5.79, 10.084], [8.383, 1.532, 12.349], [9.513, 8.874, 10.005], [2.992, 4.688, 11.785], [1.452, 8.335, 6.646], [1.031, 9.946, 8.647], [2.559, 7.326, 10.325], [1.342, 2.885, 15.089], [5.306, 8.948, 6.164], [2.2, 5.921, 11.052], [6.302, 7.756, 11.936], [5.923, 6.235, 5.522], [10.247, 4.506, 8.832], [1.723, 9.815, 7.225], [6.281, 4.722, 6.094], [6.855, 5.044, 7.583], [4.933, 3.802, 6.166], [8.547, 2.899, 7.501], [9.44, 5.187, 6.428], [0.447, 2.175, 8.095], [0.943, 2.064, 6.525], [4.836, 10.209, 7.123], [5.674, 2.291, 15.634], [8.922, 1.138, 10.914], [5.674, 0.982, 16.578], [0.595, 7.282, 15.487], [0.712, 6.315, 22.604], [0.707, 8.756, 22.666], [9.461, 2.369, 22.243], [2.457, 6.364, 20.646], [4.207, 6.314, 22.603], [2.458, 1.116, 20.662], [2.458, 7.61, 22.235], [2.615, 2.799, 18.628], [6.054, 7.441, 14.838], [9.458, 9.089, 20.852], [7.952, 9.364, 16.355], [5.96, 2.368, 22.243], [4.662, 5.412, 15.391], [6.002, 0.948, 18.534], [0.031, 9.382, 16.279], [2.369, 6.057, 18.279], [5.955, 6.368, 20.645], [4.131, 2.637, 15.114], [0.711, 4.951, 21.127], [2.458, 3.834, 20.846], [7.709, 8.757, 22.668], [0.709, 3.513, 22.662], [7.647, 10.25, 19.05], [9.458, 7.612, 22.236], [7.269, 2.541, 18.734], [4.236, 10.318, 18.985], [6.646, 1.882, 14.358], [8.61, 7.658, 18.073], [2.364, 4.184, 17.203], [9.509, 5.862, 18.35], [4.209, 10.203, 21.144], [0.821, 9.779, 18.934], [9.461, 6.364, 20.649], [10.197, 3.985, 15.553], [7.71, 10.204, 21.146], [5.96, 3.839, 20.848], [7.71, 1.071, 22.62], [2.459, 2.366, 22.244], [0.709, 10.203, 21.144], [9.462, 3.834, 20.844], [7.712, 4.951, 21.125], [0.712, 1.069, 22.62], [4.207, 8.755, 22.664], [9.39, 9.571, 18.17], [4.21, 1.069, 22.619], [9.423, 0.953, 17.489], [2.623, 6.495, 16.121], [7.746, 5.046, 19.007], [0.799, 2.421, 19.145], [5.96, 9.093, 20.856], [7.712, 3.514, 22.658], [5.959, 1.12, 20.662], [5.958, 7.611, 22.235], [0.762, 5.151, 19.121], [7.644, 7.318, 16.214], [0.646, 7.037, 17.523], [4.208, 4.95, 21.127], [2.458, 9.089, 20.853], [4.674, 2.561, 18.664], [9.46, 1.115, 20.663], [6.095, 6.604, 17.323], [7.707, 6.316, 22.599], [2.531, 1.152, 17.232], [2.646, 9.713, 18.008], [4.105, 5.022, 18.961], [3.541, 9.247, 15.823], [4.208, 3.512, 22.66], [9.367, 2.351, 18.772], [4.517, 7.276, 16.285], [5.993, 4.218, 18.314], [1.981, 3.513, 12.322], [2.802, 4.644, 15.126], [6.222, 3.591, 16.443], [5.498, 5.841, 13.827], [9.679, 3.872, 17.466], [2.607, 1.625, 15.466], [5.425, 10.039, 11.084], [1.839, 1.612, 12.169], [0.799, 5.433, 14.697], [9.109, 5.908, 16.166]]}, "structure_after_r2SCAN": {"cell_angstrom": [10.5, 10.5, 28.0], "elements": "O Si O Si O O Si Si O Si O Si O O O O Si O O O O Si Si O O O Si O O O O O Si O O O O Si O O O O Si O O Si Si Si O O O Si O O Si O O O O O O Si Si O O O O O Si Si Si Si O Hf O O Hf O O O Hf Hf O O O Hf O Hf O Hf O O Hf O O O O Hf O O O O O Hf Hf O O Hf Hf O O Hf Hf O Hf O O Hf O O O O O O O O Hf O Hf O Hf O O O O O O Hf O O O Hf Hf Hf O Sc O Ga O Ga O Sc O O", "tags": "0011100001111100010101111001100101010111011010111111001101100000000000111122222221121211112122221211111121212222222221211112222111221212111121111111111111", "positions_angstrom": [[10.264, 2.8, 5.61], [2.263, 7.018, 7.154], [4.358, 5.769, 12.786], [8.497, 1.464, 13.82], [4.132, 7.949, 10.69], [3.798, 2.827, 8.399], [10.419, 5.594, 7.65], [8.931, 3.667, 6.119], [3.517, 6.931, 6.151], [5.206, 8.597, 11.703], [5.625, 1.869, 10.008], [4.175, 2.613, 9.97], [7.277, 5.272, 12.616], [3.111, 1.768, 10.893], [2.628, 7.058, 8.735], [5.298, 7.05, 7.975], [6.586, 6.3, 8.567], [9.348, 0.143, 14.299], [7.691, 7.498, 8.632], [8.78, 6.535, 10.807], [1.378, 5.684, 6.971], [9.585, 9.298, 15.143], [3.334, 9.167, 14.205], [9.262, 2.54, 10.142], [9.622, 7.798, 14.474], [4.754, 1.205, 6.458], [3.985, 2.627, 6.795], [7.871, 0.409, 9.879], [9.34, 2.776, 14.203], [5.816, 10.239, 8.428], [1.142, 0.468, 6.24], [2.107, 8.152, 14.026], [9.658, 3.0, 8.68], [4.53, 8.868, 13.15], [2.437, 2.69, 6.246], [3.883, 7.513, 17.932], [10.167, 6.987, 8.426], [7.272, 6.255, 11.354], [4.25, 4.105, 10.607], [2.869, 0.25, 13.969], [7.506, 3.908, 5.332], [1.577, 8.537, 10.755], [6.247, 0.381, 9.848], [3.308, 9.922, 7.55], [0.042, 0.399, 10.924], [5.055, 7.336, 6.388], [0.497, 9.548, 10.093], [9.053, 7.446, 9.492], [6.443, 5.712, 10.06], [8.426, 1.285, 12.235], [9.548, 8.859, 10.014], [3.46, 4.93, 11.757], [1.452, 8.335, 6.646], [1.031, 9.946, 8.647], [2.67, 7.388, 10.316], [1.667, 2.51, 14.717], [5.306, 8.948, 6.164], [2.404, 5.981, 11.083], [6.5, 7.624, 11.845], [5.923, 6.235, 5.522], [10.247, 4.506, 8.832], [1.723, 9.815, 7.225], [6.281, 4.722, 6.094], [6.855, 5.044, 7.583], [4.933, 3.802, 6.166], [8.547, 2.899, 7.501], [9.44, 5.187, 6.428], [0.447, 2.175, 8.095], [0.943, 2.064, 6.525], [4.836, 10.209, 7.123], [5.998, 2.039, 15.512], [9.022, 1.083, 10.793], [5.989, 0.716, 16.429], [1.012, 7.056, 15.297], [1.22, 5.989, 22.413], [1.215, 8.431, 22.475], [9.97, 2.043, 22.052], [2.966, 6.038, 20.454], [4.716, 5.988, 22.411], [2.967, 0.79, 20.47], [2.966, 7.284, 22.043], [3.113, 2.61, 18.518], [6.476, 7.328, 14.77], [9.966, 8.763, 20.661], [8.381, 9.123, 16.237], [6.469, 2.043, 22.052], [5.09, 5.168, 15.173], [6.496, 0.644, 18.354], [0.442, 9.118, 16.075], [2.808, 5.759, 18.041], [6.464, 6.042, 20.454], [4.468, 2.404, 14.962], [1.219, 4.625, 20.936], [2.967, 3.508, 20.655], [8.218, 8.431, 22.476], [1.217, 3.187, 22.471], [8.145, 9.95, 18.865], [9.967, 7.286, 22.045], [7.757, 2.235, 18.512], [4.773, 9.973, 18.803], [6.971, 1.653, 14.268], [9.078, 7.369, 17.917], [2.789, 3.86, 16.924], [9.982, 5.567, 18.178], [4.717, 9.877, 20.952], [1.316, 9.464, 18.755], [9.97, 6.038, 20.458], [10.558, 3.747, 15.346], [8.218, 9.879, 20.955], [6.469, 3.513, 20.657], [8.218, 0.745, 22.429], [2.968, 2.04, 22.053], [1.217, 9.877, 20.953], [9.971, 3.509, 20.653], [8.22, 4.625, 20.934], [1.22, 0.744, 22.429], [4.715, 8.429, 22.473], [9.886, 9.292, 17.995], [4.718, 0.743, 22.428], [9.952, 0.68, 17.338], [3.048, 6.248, 15.911], [8.249, 4.725, 18.821], [1.298, 2.162, 19.015], [6.468, 8.767, 20.665], [8.221, 3.188, 22.467], [6.468, 0.794, 20.47], [6.466, 7.285, 22.043], [1.258, 4.842, 18.921], [8.083, 7.06, 16.118], [1.076, 6.75, 17.324], [4.717, 4.624, 20.936], [2.966, 8.763, 20.662], [5.148, 2.24, 18.562], [9.968, 0.79, 20.472], [6.52, 6.275, 17.177], [8.215, 5.99, 22.407], [2.974, 0.907, 17.184], [3.158, 9.421, 17.863], [4.497, 4.653, 18.747], [3.877, 8.994, 15.765], [4.716, 3.186, 22.469], [9.877, 2.078, 18.613], [4.953, 7.0, 16.15], [6.457, 3.914, 18.187], [2.763, 3.797, 12.737], [3.229, 4.43, 14.878], [6.566, 3.325, 16.32], [5.951, 5.836, 13.697], [10.188, 3.579, 17.268], [2.966, 1.422, 15.474], [5.703, 9.992, 11.075], [2.308, 1.884, 12.641], [1.176, 5.183, 14.56], [9.468, 5.596, 16.0]]}, "run_times": ["melt and quench of 2 cells with the learned potential PET-MAD, 64 runs (154 atoms): 1,962 to 5,348 s each on 4 vCPUs (AMD EPYC, Intel Xeon).", "r²SCAN relaxation, 128 runs (154 atoms): 89 to 797 s each on 16 vCPUs (AMD EPYC, Intel Xeon).", "HSE06 single point, 4 runs (154 atoms): 390 to 873 s each on 16 vCPUs (AMD EPYC, Intel Xeon)."]}